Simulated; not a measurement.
{"formula": "U4Re7Si6", "space_group": "Im-3m", "property": "Bader charges", "method": {"name": "r²SCAN, with Bader's analysis of the density", "program": "our DFT code", "known_error": "In our tests on over 100 crystals, our DFT code's and VASP's mean charges of an element differed by 0.01 e in the median, and by about 0.3 e at most, in perchlorates, where our DFT code's match a calculation with all the electrons."}, "notes": ["Sites are numbered by element in the order of the structure's list, and are given only where an element's atoms differ by 0.05 e or more.", "A Bader charge is not an oxidation state: in a salt it's usually smaller, and in an alloy it also counts how the atoms share the space.", "Our own script averages the atoms' charges, and gives any maximum of the density on a bond between two like atoms of a non-metal or metalloid to those atoms.", "Electrons between the atoms, as in an electride, count as an atom's unless the density has a maximum there.", "The values leave out spin–orbit coupling.", "The remaining notes are on the crystal's structure and ground state.", "A partly filled 5f shell has several states in r²SCAN, and a calculation can end in one that is up to 0.1 eV per atom above the lowest, with another gap and another ranking of the magnetic orders. In our tests, r²SCAN's volumes for metals with moments on uranium ran from 4% too small to 7% too large.", "DFT can miss strong correlation in the 5f bands of uranium, so the real states at the Fermi level may be quite different.", "r²SCAN can give a metal moments that are too large, or that the real one lacks, and can choose the wrong order."], "caution": "The crystal's structure or ground state is in some doubt; see the notes after the results.", "values": {"mean_charges_e": {"U": 1.4, "Re": -0.52, "Si": -0.33}, "charges_of_unlike_sites_e": {"Re1": -0.62, "Re2": -0.5}, "mean_basin_volumes_Å3": {"U": 17.7, "Re": 17.4, "Si": 14.2}}, "structure": {"cell": {"a": 8.224}, "sites": [["U", "8c", 0.25, 0.25, 0.25], ["Re", "2a", 0, 0, 0], ["Re", "12d", 0.25, 0, 0.5], ["Si", "12e", 0.3115, 0, 0]], "relaxed_in": "r²SCAN", "starting_structure": "a measured one from the Crystallography Open Database"}, "ground_state": {"method": "r²SCAN", "program": "our DFT code", "energy_above_hull_meV_per_atom": 0, "magnetic_order": "ferromagnetic"}, "notes_on_the_results": {"notes": ["The remaining notes are on the crystal's structure and ground state.", "The ground state's moments on uranium are the spins alone, without the orbital moments that spin–orbit coupling brings. The real moments on uranium, and their order, may be quite different, and in many such metals they vanish.", "Spin–orbit coupling takes the ground state's density of states at the Fermi level from 0.51 to 0.61 per eV per atom.", "Spin–orbit coupling takes the ground state's largest spin moment from 0.75 to 0.51 μB."]}, "run_times": {"this_property": ["Our DFT code, r²SCAN single point with Bader charges (17 atoms, 7×7×7 k-mesh, spin-polarised): 50 s on 16 vCPUs (AMD EPYC)."]}}